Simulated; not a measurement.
{"formula": "Te2Se", "space_group": "R3m", "property": "core-level binding energy in X-ray photoemission", "of": {"line": "Te 3d5/2"}, "method": {"name": "HSE06 without the valence electrons' spin–orbit coupling, with a core electron taken out of one atom in a supercell of 36 atoms, and the valence electrons relaxed (ΔSCF)", "program": "dft", "known_error": "In our tests without moments, this calculation in HSE06 put 15 measured lines of elements past Ti too low by 0.4 to 2.8 eV, so only differences between one element's crystals should be set against measurements."}, "notes": ["The hole leaves the supercell charged. The DFT code adds 0.09 eV for its periodic images, with the electrons' permittivity of 13.1 to 27.1 that it gives in r²SCAN.", "Counted from the valence band's top, an energy tells as much of that top as of the atom's charge, and a spectrum that is counted from the Fermi level would lie higher.", "If the valence band's top is mainly of the p states of Te, spin–orbit coupling would raise it, and the energy with it, by tenths of an eV.", "The sites of Te are numbered as the structure lists them, and a value without a site is the mean over its atoms.", "The energies are the calculation's own, with no measured line to set their scale. In the supercell, the DFT code's search for a lower state of the electrons was off. Satellites, vibrations and surfaces are left out.", "The remaining notes are on the crystal's structure and ground state.", "Without spin–orbit coupling, a narrow gap in r²SCAN+rVV10 of a compound of Sb, Te, Hg or Tl can be too wide as well as too narrow.", "With spin–orbit coupling a gap in r²SCAN+rVV10 is usually too narrow, so it needn't be nearer the real one than the gap without."], "structure": {"cell": {"a": 4.064, "c": 19.471}, "sites": [["Te", "3a", 0, 0, 0], ["Te", "3a", 0, 0, 0.237], ["Se", "3a", 0, 0, 0.4878]], "relaxed_in": "r²SCAN+rVV10", "starting_structure": "a calculated one from the Open Quantum Materials Database"}, "values": {"binding_energy_from_the_valence_band_top_eV": 569.91, "binding_energy_from_the_valence_band_top_by_site_eV": {"Te1": 569.0, "Te2": 570.82}, "counted_from": "the valence band's top"}, "ground_state": {"method": "r²SCAN+rVV10", "program": "dft", "energy_above_hull_meV_per_atom": 61, "magnetic_order": "none"}, "notes_on_the_results": {"notes": ["The same calculation in plain r²SCAN gives a mean of 572.66 eV. Part of that difference is the core's own, and alike in all of the element's crystals.", "The energies include +0.07 eV, by which a finer search of the k-points moves their zero in the ground state's own functional.", "The remaining notes are on the crystal's structure and ground state.", "The crystal lies 61 meV per atom above another structure of this formula, one from our own calculations in space group C2, whose strongest bonds, judged by their lengths, form chains."]}, "run_times": {"this_property": ["HSE06 single point (3 atoms, 96 k-points): 14 s on 16 vCPUs (AMD EPYC).", "r²SCAN DFPT permittivity and Born charges with their ground state (3 atoms, 392 k-points, 1,568-point k-mesh for the density and further k-points of its own for the field's response): 2.2 min on 4 vCPUs (AMD EPYC).", "pydefect, image-charge correction: 2 s on 4 vCPUs (AMD EPYC).", "HSE06 ΔSCF core-level binding energy from a ground state and a spin-polarised core-hole run, 2 runs (36 atoms, 8 k-points): 35 to 36 min each on 32 vCPUs (Intel Xeon).", "r²SCAN+rVV10 single point (3 atoms, 96 k-points): 6 s on 4 vCPUs (AMD EPYC).", "r²SCAN single point (3 atoms, 96 k-points): 7 s on 4 vCPUs (AMD EPYC).", "r²SCAN ΔSCF core-level binding energy from a ground state and a spin-polarised core-hole run, 2 runs (36 atoms, 8 k-points): 1.8 to 2.2 min each on 16 vCPUs (AMD EPYC).", "Together these used 39 vCPU-hours."]}}